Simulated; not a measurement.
{"formula": "Sr2CeNpP4", "space_group": "P2/m", "property": "Bader charges", "method": {"name": "r²SCAN+rVV10, with Bader's analysis of the density", "program": "our DFT code", "known_error": "In our tests on over 100 crystals, our DFT code's and VASP's mean charges of an element differed by 0.01 e in the median, and by about 0.3 e at most, in perchlorates, where our DFT code's match a calculation with all the electrons."}, "notes": ["A Bader charge is not an oxidation state: in a salt it's usually smaller, and in an alloy it also counts how the atoms share the space.", "Our own script averages the atoms' charges, and gives any maximum of the density on a bond between two like atoms of a non-metal or metalloid to those atoms.", "The values leave out spin–orbit coupling.", "The remaining notes are on the crystal's structure and ground state.", "r²SCAN leaves the 4f electron of trivalent Ce at the Fermi level, which can make an insulator a metal. A partly filled 4f shell has several states in r²SCAN, and a calculation can end in one that is up to 0.1 eV per atom above the lowest.", "A partly filled 5f shell has several states in r²SCAN, and a calculation can end in one that is up to 0.1 eV per atom above the lowest, with another gap and another ranking of the magnetic orders.", "The ground state's moments on neptunium are the spins alone, without the orbital moments that spin–orbit coupling brings. The real moments on neptunium, and their order, may be quite different, or they may vanish.", "r²SCAN+rVV10 can choose the wrong magnetic order, or give one to a crystal that really has none."], "caution": "The crystal's structure or ground state is in some doubt; see the notes after the results.", "structure": {"cell": {"a": 7.258, "b": 4.181, "c": 7.295, "beta": 109.26}, "sites": [["Sr", "1a", 0, 0, 0], ["Sr", "1e", 0.5, 0.5, 0], ["Ce", "1f", 0, 0.5, 0.5], ["Np", "1g", 0.5, 0, 0.5], ["P", "2m", 0.2422, 0, 0.7169], ["P", "2n", 0.2636, 0.5, 0.2838]], "relaxed_in": "r²SCAN+rVV10", "starting_structure": "a calculated one from the Alexandria database"}, "values": {"mean_charges_e": {"Sr": 1.43, "Ce": 1.72, "Np": 1.76, "P": -1.59}, "mean_basin_volumes_Å3": {"Sr": 19.3, "Ce": 19.9, "Np": 20.9, "P": 32.4}}, "ground_state": {"method": "r²SCAN+rVV10", "program": "our DFT code", "energy_above_hull_meV_per_atom": 11, "magnetic_order": "antiferromagnetic"}, "notes_on_the_results": {"notes": ["The remaining notes are on the crystal's structure and ground state.", "At its size, the gap in r²SCAN+rVV10 is typically 20 to 40% too narrow, by our tests, and can be under half the real one.", "Its Ce comes out tetravalent, with no moment, which is doubtful in a compound without N, O, F or Cl: in our tests Ce was trivalent in all 30 such compounds that had a gap and a measured structure, though most of their formulas ask for that. So the real crystal, if it exists, may have moments on Ce, and then a narrower gap or none, whatever the method's usual error."]}, "run_times": {"this_property": ["Our DFT code, r²SCAN+rVV10 single point with Bader charges (16 atoms, 120 k-points, spin-polarised): 58 s on 16 vCPUs (AMD EPYC)."]}}